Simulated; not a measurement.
{"formula": "Hg2SnSiP4", "space_group": "I-4", "property": "band gap", "method": {"name": "HSE06, without phonons or spin–orbit coupling, but for the values that name the coupling", "program": "dft", "known_error": "In our tests on 150 semiconductors to which it gave 1 to 4 eV, HSE06 missed the measured gap by 0.3 eV on average, and was up to about 1 eV too narrow in ionic ones."}, "notes": ["The change that spin–orbit coupling makes to the gap is from HSE06 made self-consistent with it."], "structure": {"cell": {"a": 5.782, "c": 11.119}, "sites": [["Hg", "2a", 0, 0, 0], ["Hg", "2c", 0, 0.5, 0.25], ["Sn", "2b", 0, 0, 0.5], ["Si", "2d", 0, 0.5, 0.75], ["P", "8g", 0.225, 0.2711, 0.6338]], "relaxed_in": "r²SCAN", "starting_structure": "a calculated one from the Open Quantum Materials Database"}, "values": {"band_gap_eV": 1.17, "gap_type": "direct", "valence_top_at": "Γ", "conduction_bottom_at": "Γ", "least_direct_gap_eV": 1.17, "band_gap_with_spin_orbit_eV": 1.16, "least_direct_gap_with_spin_orbit_eV": 1.16}, "ground_state": {"method": "r²SCAN", "program": "dft", "energy_above_hull_meV_per_atom": 16, "band_gap_eV": 0.78, "band_gap_with_spin_orbit_eV": 0.77, "magnetic_order": "none"}, "run_times": {"this_property": ["HSE06 single point with band energies (8 atoms, 75 k-points, bands at 2 k-points): 27 s on 16 vCPUs (AMD EPYC).", "HSE06 single point (8 atoms, 16 k-points): 6 s on 16 vCPUs (AMD EPYC).", "HSE06+SOC single point (8 atoms, 16 k-points): 24 s on 16 vCPUs (AMD EPYC).", "Together these used 15 vCPU-minutes."]}}